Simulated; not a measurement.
{"formula": "Na2LiSnBr6", "space_group": "R3", "property": "orbital make-up of the electronic states", "method": {"name": "r²SCAN+rVV10, with Löwdin's projections of the states", "program": "our DFT code", "known_error": "In our tests on 61 crystals, our DFT code and VASP agreed within 0.05 eV on a centre and 1 point on a share nine times in ten, but another choice of orbitals often changes a share by 10 to 60% of itself, and typically moves a centre by 0.1 eV, or by 0.3 for an early metal's d and 0.7 for a metal's p."}, "notes": ["Our DFT code projects the states on free atoms' orbitals, made orthogonal by Löwdin's method, and our own script averages over energy, so counts and shares are approximate.", "A shell's centre is the mean energy of the middle 80% of its filled states, over all its element's atoms, and its marks are the means around their 10% and 90% points. Its count includes its share of the bonds, so a formally empty shell has one too.", "Energies are from the valence-band top, and states are counted down to −17 eV. A shell may have gaps between its marks, so its centre is a mean and needn't be a level. Weight in a distant band can pull a mark far out, and the centre too.", "The shares of the highest filled and the lowest empty state are means over any states that are degenerate with them. Those within 0.3 eV can differ, since a flatter band nearby can outweigh that state.", "The rest of the states lies in shells that aren't named, such as most elements' outer s, or in no orbital, as between the atoms. Most metals' empty p shells aren't projected on, so their neighbours' counts and shares take in part of that weight.", "These states are calculated without spin–orbit coupling, which would split Br 4p and Sn 5p.", "The remaining notes are on the crystal's structure and ground state.", "r²SCAN+rVV10 can choose the wrong magnetic order, or give one to a crystal that really has none."], "caution": "The crystal's structure or ground state is in some doubt; see the notes after the results.", "values": {"filled_shells": {"Sn 5s": {"electrons_per_atom": 1.6, "centre_eV": -6.3, "lower_mark_eV": -10.2, "upper_mark_eV": 0.0}, "Sn 5p": {"electrons_per_atom": 1.7, "centre_eV": null, "lower_mark_eV": null, "upper_mark_eV": -3.5}, "Br 4p": {"electrons_per_atom": 5.5, "centre_eV": -2.74, "lower_mark_eV": -4.2, "upper_mark_eV": -1.9}}, "shares_within_0.3_eV_of_the_valence_band_top_percent": {"Br 4p": 64, "Sn 5s": 33, "the rest": 3}, "shares_within_0.3_eV_of_the_conduction_band_bottom_percent": {"Br 4p": 62, "Sn 5s": 35, "the rest": 3}, "shares_of_the_highest_filled_state_percent": {"Br 4p": 64, "Sn 5s": 33, "the rest": 3}, "shares_of_the_lowest_empty_state_percent": {"Br 4p": 61, "Sn 5s": 36, "the rest": 3}}, "structure": {"cell": {"a": 6.988, "c": 20.647}, "sites": [["Na", "3a", 0, 0, 0], ["Na", "3a", 0, 0, 0.4972], ["Li", "3a", 0, 0, 0.6697], ["Sn", "3a", 0, 0, 0.3221], ["Br", "9b", 0.0042, 0.3574, 0.0716], ["Br", "9b", 0.0073, 0.6688, 0.2508]], "relaxed_in": "r²SCAN+rVV10", "starting_structure": "a calculated one from the Alexandria database"}, "ground_state": {"method": "r²SCAN+rVV10", "program": "our DFT code", "energy_above_hull_meV_per_atom": 63, "magnetic_order": "antiferromagnetic"}, "notes_on_the_results": {"notes": ["Part of Sn 5p lies far down, among the s bands, which pull its lower mark down to −15.0 eV, and can pull its centre too, which comes out at −5.82 eV, so neither is given as a value.", "The remaining notes are on the crystal's structure and ground state.", "In r²SCAN+rVV10, a gap as narrow as this crystal's is often half the real one, or less.", "By the formula's charges, its Sn has a partly filled s shell, so in the real crystal those ions may split into two valences, and have no moments. In our tests the lowest forms of BaBiO₃, SrBiO₃ and BiO₂ had two Bi sites and no moments."]}, "run_times": {"this_property": ["Our DFT code, r²SCAN+rVV10 single point with density of states (20 atoms, 5×5×5 k-mesh, 10×10×10 k-mesh for the density of states, spin-polarised): 4.1 min on 16 vCPUs (Intel Xeon)."]}}